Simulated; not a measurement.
{"series": "Cu on C's site in different crystals, at a charge of +3, as a scatterer of heat", "what_changes": "the host, in order of its own conductivity", "about": "These values are gathered from the members' own records, and the series may have further members that aren't given here. A pair of members is compared in the methods that have both. The methods disagree on it if two put it in opposite orders, each by more than any stated margin, and it's otherwise too close to tell if one is within that margin. Signs are counted likewise. A percentage is null where the mean size is within the margin. Agreement between methods doesn't show that they're right.", "quantities": [{"quantity": "the thermal resistivity that 1e20 defects per cm³ add at 300 K, in m K/kW", "methods_and_checks": ["Each value is from VASP's force constants in that method, our T-matrix for one defect, and phono3py's Boltzmann equation, with our own sum over the three lowest branches. HSE06 and PBEsol take part of their force constants from r²SCAN, so the three aren't independent. Scattering by free carriers is left out, and for dopants that give them the measured added resistivity is typically four times r²SCAN's. For other impurities r²SCAN's is typically off by a factor of 1.6, either way. Both missed our pass mark of 1.5. Defects nearly always lower the conductivity, so the tally of signs says little here."], "members": [{"member": "4H-SiC", "note": "It's at 2a (0, 0, 0.1874). In r²SCAN the guest has moved 0.5 Å off the site of the C that it replaces, so it isn't a plain substitution.", "r²SCAN": 4.88, "HSE06": 5.09, "PBEsol": 5.38}, {"member": "3C-SiC", "note": "In r²SCAN the guest has moved 1.3 Å off the site of the C that it replaces, so it isn't a plain substitution, and is more like an interstitial beside a vacancy.", "r²SCAN": 4.37, "HSE06": 4.43, "PBEsol": 4.89}], "agreement": {"all methods": {"on_each_member's_sign": {"agree": 2, "disagree": 0}, "on_each_pair's_order": {"agree": 1, "disagree": 0}}, "HSE06 against r²SCAN": {"on_each_member's_sign": {"agree": 2, "disagree": 0}, "on_each_pair's_order": {"agree": 1, "disagree": 0}, "mean_difference": 0.135, "mean_absolute_difference_as_percent_of_the_mean_size": 2.9, "mean_absolute_difference_in_changes_between_members_as_percent_of_their_mean_size": 29.4}, "PBEsol against r²SCAN": {"on_each_member's_sign": {"agree": 2, "disagree": 0}, "on_each_pair's_order": {"agree": 1, "disagree": 0}, "mean_difference": 0.51, "mean_absolute_difference_as_percent_of_the_mean_size": 11.0, "mean_absolute_difference_in_changes_between_members_as_percent_of_their_mean_size": 3.9}}}, {"quantity": "the fall in the conductivity, as a mean over directions, at 300 K with 1e20 defects per cm³, in per cent", "methods_and_checks": ["Each value is from VASP's force constants in that method, our T-matrix for one defect, and phono3py's Boltzmann equation, with our own sum over the three lowest branches. HSE06 and PBEsol take part of their force constants from r²SCAN, so the three aren't independent. Scattering by free carriers is left out, and for dopants that give them the measured added resistivity is typically four times r²SCAN's. For other impurities r²SCAN's is typically off by a factor of 1.6, either way. Both missed our pass mark of 1.5. Defects nearly always lower the conductivity, so the tally of signs says little here."], "members": [{"member": "4H-SiC", "note": "It's at 2a (0, 0, 0.1874). In r²SCAN the guest has moved 0.5 Å off the site of the C that it replaces, so it isn't a plain substitution.", "r²SCAN": 66.8, "HSE06": 69.8, "PBEsol": 69.0}, {"member": "3C-SiC", "note": "In r²SCAN the guest has moved 1.3 Å off the site of the C that it replaces, so it isn't a plain substitution, and is more like an interstitial beside a vacancy.", "r²SCAN": 67.6, "HSE06": 69.6, "PBEsol": 69.4}], "agreement": {"margin": 1.0, "all methods": {"on_each_member's_sign": {"agree": 2, "disagree": 0}, "on_each_pair's_order": {"agree": 0, "disagree": 0, "too_close_to_tell": 1}}, "HSE06 against r²SCAN": {"on_each_member's_sign": {"agree": 2, "disagree": 0}, "on_each_pair's_order": {"agree": 0, "disagree": 0, "too_close_to_tell": 1}, "mean_difference": 2.5, "mean_absolute_difference_as_percent_of_the_mean_size": 3.7, "mean_absolute_difference_in_changes_between_members_as_percent_of_their_mean_size": null}, "PBEsol against r²SCAN": {"on_each_member's_sign": {"agree": 2, "disagree": 0}, "on_each_pair's_order": {"agree": 0, "disagree": 0, "too_close_to_tell": 1}, "mean_difference": 2.0, "mean_absolute_difference_as_percent_of_the_mean_size": 3.0, "mean_absolute_difference_in_changes_between_members_as_percent_of_their_mean_size": null}}}, {"quantity": "the guest's mean stiffness against being moved alone, as a change in per cent from that of the atom that it replaces", "methods_and_checks": ["Each value is from VASP's force constants in that method, our T-matrix for one defect, and phono3py's Boltzmann equation, with our own sum over the three lowest branches. HSE06 and PBEsol take part of their force constants from r²SCAN, so the three aren't independent. Scattering by free carriers is left out, and for dopants that give them the measured added resistivity is typically four times r²SCAN's. For other impurities r²SCAN's is typically off by a factor of 1.6, either way. Both missed our pass mark of 1.5."], "members": [{"member": "4H-SiC", "note": "It's at 2a (0, 0, 0.1874). In r²SCAN the guest has moved 0.5 Å off the site of the C that it replaces, so it isn't a plain substitution.", "r²SCAN": -68.0, "HSE06": -71.0, "PBEsol": -68.0}, {"member": "3C-SiC", "note": "In r²SCAN the guest has moved 1.3 Å off the site of the C that it replaces, so it isn't a plain substitution, and is more like an interstitial beside a vacancy.", "r²SCAN": -49.0, "HSE06": -51.0, "PBEsol": -49.0}], "agreement": {"margin": 2.0, "all methods": {"on_each_member's_sign": {"agree": 2, "disagree": 0}, "on_each_pair's_order": {"agree": 1, "disagree": 0}}, "HSE06 against r²SCAN": {"on_each_member's_sign": {"agree": 2, "disagree": 0}, "on_each_pair's_order": {"agree": 1, "disagree": 0}, "mean_difference": -2.5, "mean_absolute_difference_as_percent_of_the_mean_size": 4.3, "mean_absolute_difference_in_changes_between_members_as_percent_of_their_mean_size": 5.3}, "PBEsol against r²SCAN": {"on_each_member's_sign": {"agree": 2, "disagree": 0}, "on_each_pair's_order": {"agree": 1, "disagree": 0}, "mean_difference": 0.0, "mean_absolute_difference_as_percent_of_the_mean_size": 0.0, "mean_absolute_difference_in_changes_between_members_as_percent_of_their_mean_size": 0.0}}}]}